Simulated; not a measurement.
{"formula": "C14H8N4S2", "space_group": "P2_1/c", "property": "refractive index and optical absorption", "method": {"name": "r²SCAN+rVV10 by independent particles, moved to HSE06's gap, without excitons, local fields, phonons or spin–orbit coupling", "program": "dft", "known_error": "In our tests on three crystals of molecules or rare-gas atoms the refractive index was 6 to 9% too high, partly because their relaxed cells are denser than the measured ones."}, "notes": ["Local fields, which are strong in a molecule or a molecular ion, would lower the index most along its bonds, and can halve the birefringence.", "The onsets rest on HSE06's gap, which is too narrow in such crystals, and leave out excitons, which lower a real edge and so take back much of that error, or reverse it. In our two tests, that gap lay 0.3 and 0.4 eV above the measured edge of absorption.", "Coordinates of k are in the reciprocal axes of the conventional cell."], "caution": "The crystal's structure or ground state is in some doubt; see the notes after the results.", "values": {"refractive_index_at_long_wavelengths": 2.15, "electronic_permittivity": 4.63, "refractive_index_at_589_nm": 2.6, "refractive_index_at_589_nm_by_polarisation": {"at 32° from c": 1.68, "along b": 2.22, "at 47° from a": 3.55}, "birefringence_at_long_wavelengths": 1.022, "birefringence_at_589_nm": 1.864, "abbe_number": null, "onset_of_direct_absorption_at_1_per_μm_eV": 2.31, "onset_above_band_gap_eV": 0.01, "onset_of_direct_absorption_at_10_per_μm_eV": 2.35, "direct_absorption_at_589_nm_per_μm": 0, "efficiency_of_an_ideal_solar_cell_0.5_μm_thick_by_direct_absorption_percent": 16.1}, "structure": {"cell": {"a": 4.328, "b": 10.899, "c": 12.965, "beta": 105.19}, "sites": [["C", "4e", 0.0356, 0.0614, 0.0136], ["C", "4e", 0.1365, 0.5462, 0.2047], ["C", "4e", 0.1426, 0.3344, 0.2431], ["C", "4e", 0.2342, 0.583, 0.8949], ["C", "4e", 0.2846, 0.0508, 0.7703], ["C", "4e", 0.3051, 0.0784, 0.1002], ["C", "4e", 0.4385, 0.5322, 0.6405], ["H", "4e", 0.2301, 0.6388, 0.2191], ["H", "4e", 0.2379, 0.2466, 0.7898], ["H", "4e", 0.4078, 0.1663, 0.1293], ["H", "4e", 0.4444, 0.5965, 0.9616], ["N", "4e", 0.1132, 0.6824, 0.8388], ["N", "4e", 0.121, 0.0312, 0.3767], ["S", "4e", 0.2339, 0.6572, 0.5693]], "relaxed_in": "r²SCAN+rVV10", "starting_structure": "a measured one from the Crystallography Open Database"}, "ground_state": {"method": "r²SCAN+rVV10", "program": "dft", "energy_above_hull_meV_per_atom": 262, "magnetic_order": "none"}, "notes_on_the_results": {"notes": ["Every transition is moved up by 0.52 eV, which makes the least direct gap 2.31 eV, as in HSE06. That is also its band gap, to within 0.02 eV.", "The transition across r²SCAN+rVV10's least direct gap, at a point near k = (0.49, 0, −0.66), is weak: its Kane energy 2|p|²/m is 0.05 eV, as a mean over polarisations. The first transition at that point whose mean Kane energy is 1 eV or more lies 0.06 eV higher. But absorption is strong just above that gap, so the transition across the least direct gap doesn't describe the edge.", "Some polarisation reaches 1 per μm at 2.31 eV, and at 3.24 eV all of them do, a spread of 0.93 eV. The first polarisation lies at 38° from a and the last at 34° from a, 72° apart.", "Up to 9 eV, the mean ε₂, smoothed by 0.1 eV, has 7 peaks, of which the lowest in energy and the most prominent are 5.6 at 2.5 eV, 5.3 at 3.3 eV, 4.7 at 6.4 eV and 3.5 at 7.1 eV.", "The mean index doesn't rise from 656 nm to 486, where it is 2.43 and 2.39, so it has no Abbe number.", "Sunlight (AM1.5G) offers 8.9 mA/cm² above the band gap of 2.30 eV, of which a film 500 nm thick on a mirror, with no reflection at its front, absorbs 8.7. With only the radiative loss of a perfect absorber with that gap, a film's efficiency would be 16.1%.", "The remaining notes are on the crystal's structure and ground state.", "In our tests on crystals of molecules, so narrow a gap in r²SCAN+rVV10 was typically 25 to 40% narrower than HSE06's, which may itself be too narrow."]}, "run_times": {"this_property": ["HSE06 single point with band energies (56 atoms, 24 k-points, bands at 5 k-points): 39 s on 32 vCPUs (AMD EPYC).", "r²SCAN+rVV10 single point with independent-particle optics (56 atoms, 32 k-points, 236 bands, k·p interpolation between the k-points): 48 s on 16 vCPUs (AMD EPYC).", "r²SCAN+rVV10 single point with independent-particle optics (56 atoms, 32 k-points, 1 k-point for the optics, 74 empty bands): 27 s on 16 vCPUs (AMD EPYC).", "Together these used 41 vCPU-minutes."]}}